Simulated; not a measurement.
{"formula": "Lu3Al5O12", "space_group": "Ia-3d", "property": "elastic stiffness", "method": {"name": "r²SCAN, from the stresses under strains of about 1% with the atoms relaxed, at 0 K", "program": "dft", "known_error": "In our tests of r²SCAN on semiconductors and insulators without moments, the bulk modulus was typically 6% from the measured one (167 crystals), and the shear modulus 4%, mostly too high (57)."}, "notes": ["The constants are the independent ones, in Voigt's notation.", "The first three moduli are a polycrystal's, as Hill's means of Reuss's and Voigt's bounds, and they give the sound speeds and the Debye temperature. The hydrostatic bulk modulus is a single crystal's, in the limit of zero pressure. The minimum conductivity is Cahill's estimate of what vibrations alone would carry in the same solid fully disordered, at high temperature, and isn't the crystal's.", "An elastically stable crystal can still have unstable vibrations.", "The remaining notes are on the crystal's structure and ground state.", "The gap in r²SCAN is typically 20 to 30% too narrow, by our tests."], "structure": {"cell": {"a": 11.898}, "sites": [["Lu", "24c", 0.125, 0, 0.25], ["Al", "16a", 0, 0, 0], ["Al", "24d", 0.375, 0, 0.25], ["O", "96h", 0.0298, 0.0522, 0.6495]], "relaxed_in": "r²SCAN", "starting_structure": "a calculated one from the Materials Project"}, "values": {"bulk_modulus_GPa": 194, "shear_modulus_GPa": 116, "young_modulus_GPa": 291, "poisson_ratio": 0.25, "elastically_stable": true, "elastic_constants_GPa": {"C11": 343, "C12": 120, "C44": 119}, "density_g_per_cm3": 6.72, "hydrostatic_bulk_modulus_GPa": 194, "bulk_modulus_bounds_GPa": [194, 194], "shear_modulus_bounds_GPa": [116, 116], "universal_anisotropy_index": 0.01, "bulk_over_shear_modulus": 1.67, "young_moduli_along_x_y_z_GPa": [282, 282, 282], "linear_compressibilities_along_x_y_z_per_TPa": [1.72, 1.72, 1.72], "longitudinal_sound_speed_km_per_s": 7.21, "transverse_sound_speed_km_per_s": 4.16, "mean_sound_speed_km_per_s": 4.62, "debye_temperature_K": 627, "minimum_lattice_thermal_conductivity_W_per_m_K": 1.8}, "measured": ["The measured hardness is 14.2 GPa, a Vickers hardness, with grains of 7.45 μm, by indentation, on a dense polycrystal (An et al., Journal of the European Ceramic Society, 2012).", "A hardness depends on the load, and on the sample's defects and grain size.", "Measured: C11 342 GPa.", "Measured: C12 112 GPa.", "Measured: C44 115 GPa.", "Measured: Poisson's ratio 0.247 (single crystal, from single-crystal elastic constants).", "Measured: Young's modulus 300 GPa (ceramic).", "Measured: Young's modulus 287 GPa (single crystal, from single-crystal elastic constants).", "Measured: bulk modulus 189 GPa (single crystal, from single-crystal elastic constants).", "Measured: density 6.67 g/cm³ (garnet).", "Measured: shear modulus 115 GPa (single crystal, from single-crystal elastic constants)."], "ground_state": {"method": "r²SCAN", "program": "dft", "energy_above_hull_meV_per_atom": 0, "magnetic_order": "none"}, "run_times": {"this_property": ["r²SCAN relaxation in a fixed cell for the elastic constants (80 atoms, 3×3×3 k-mesh, 5 steps): 2.9 min on 4 vCPUs (Intel Xeon 6975P-C).", "r²SCAN relaxation in a fixed cell for the elastic constants (80 atoms, 3×3×3 k-mesh, 5 steps): 1.8 min on 16 vCPUs (Intel Xeon).", "Together these used 41 vCPU-minutes."]}}